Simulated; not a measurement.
{"formula": "La3NbO7", "space_group": "Pnma", "property": "infrared spectrum", "method": {"name": "r²SCAN, from the harmonic vibrations at Γ and the Born charges", "program": "dft", "known_error": "In our tests of r²SCAN on 200 measured infrared and Raman lines of 41 crystals, half of the frequencies were within 1.6% and nine in ten within 7%, soft ones worst, but no intensity was compared with a measurement."}, "notes": ["By symmetry, the optical modes are 18Ag + 15B1g + 18B2g + 15B3g, seen in Raman spectra alone; 17B1u + 14B2u + 17B3u, seen in infrared spectra alone; and 15Au, seen in neither.", "The lines are at their harmonic, transverse frequencies. Stability away from Γ wasn't calculated. Intensities are areas, averaged over directions and for a mole of the formula as it's written. A relative one has the largest as 100, and is null where symmetry forbids the line. Brackets give the direction of the field that is absorbed. Only the main shares of the kinetic energy are given. A line with no motion named may still stretch bonds.", "The remaining notes are on the crystal's structure and ground state.", "In a wide-gap oxide of Ti, V, Nb, Ta, Mo or W, the gap in r²SCAN is typically 0 to 15% below the measured edge of absorption, by our tests."], "caution": "Some of these results are doubtful; see the notes after them.", "values": {"infrared_active_lines": 48, "strongest_line_cm-1": 217, "its_intensity_km_per_mol": 1976, "total_intensity_km_per_mol": 13997, "highest_polar_longitudinal_frequency_cm-1": 819, "lines": [{"frequency_cm-1": 32, "symmetry": "Au", "relative_intensity": null, "raman_active": false, "kinetic_energy": "O 62%, La 38%"}, {"frequency_cm-1": 74, "symmetry": "B3g", "relative_intensity": null, "raman_active": true, "kinetic_energy": "La 60%, O 36%"}, {"frequency_cm-1": 76, "symmetry": "Au", "relative_intensity": null, "raman_active": false, "kinetic_energy": "La 89%"}, {"frequency_cm-1": 77, "symmetry": "Ag", "relative_intensity": null, "raman_active": true, "kinetic_energy": "La 92%"}, {"frequency_cm-1": 77, "symmetry": "B1g", "relative_intensity": null, "raman_active": true, "kinetic_energy": "La 93%"}, {"frequency_cm-1": 79, "symmetry": "B3u (∥ a)", "relative_intensity": 0, "raman_active": false, "kinetic_energy": "La 88%"}, {"frequency_cm-1": 82, "symmetry": "B1u (∥ c)", "relative_intensity": 0, "raman_active": false, "kinetic_energy": "La 95%"}, {"frequency_cm-1": 83, "symmetry": "B2u (∥ b)", "relative_intensity": 5, "raman_active": false, "kinetic_energy": "La 77%, O 16%"}, {"frequency_cm-1": 83, "symmetry": "Ag", "relative_intensity": null, "raman_active": true, "kinetic_energy": "La 90%"}, {"frequency_cm-1": 85, "symmetry": "B2g", "relative_intensity": null, "raman_active": true, "kinetic_energy": "La 80%"}, {"frequency_cm-1": 89, "symmetry": "B1g", "relative_intensity": null, "raman_active": true, "kinetic_energy": "O 53%, La 44%"}, {"frequency_cm-1": 89, "symmetry": "B2u (∥ b)", "relative_intensity": 0, "raman_active": false, "kinetic_energy": "La 76%"}, {"frequency_cm-1": 90, "symmetry": "Au", "relative_intensity": null, "raman_active": false, "kinetic_energy": "La 93%"}, {"frequency_cm-1": 92, "symmetry": "Ag", "relative_intensity": null, "raman_active": true, "kinetic_energy": "La 79%"}, {"frequency_cm-1": 93, "symmetry": "B1u (∥ c)", "relative_intensity": 1, "raman_active": false, "kinetic_energy": "La 95%"}, {"frequency_cm-1": 101, "symmetry": "B2g", "relative_intensity": null, "raman_active": true, "kinetic_energy": "La 91%"}, {"frequency_cm-1": 104, "symmetry": "B3u (∥ a)", "relative_intensity": 4, "raman_active": false, "kinetic_energy": "La 62%, Nb 27%"}, {"frequency_cm-1": 108, "symmetry": "Ag", "relative_intensity": null, "raman_active": true, "kinetic_energy": "Nb 50%, La 46%"}, {"frequency_cm-1": 110, "symmetry": "B2g", "relative_intensity": null, "raman_active": true, "kinetic_energy": "O 43%, La 35%, Nb 23%"}, {"frequency_cm-1": 112, "symmetry": "B3g", "relative_intensity": null, "raman_active": true, "kinetic_energy": "O 54%, La 37%"}, {"frequency_cm-1": 116, "symmetry": "Ag", "relative_intensity": null, "raman_active": true, "kinetic_energy": "Nb 45%, La 39%, O 16%"}, {"frequency_cm-1": 122, "symmetry": "B3g", "relative_intensity": null, "raman_active": true, "kinetic_energy": "La 90%"}, {"frequency_cm-1": 123, "symmetry": "B1g", "relative_intensity": null, "raman_active": true, "kinetic_energy": "La 82%, O 17%"}, {"frequency_cm-1": 123, "symmetry": "B1u (∥ c)", "relative_intensity": 28, "raman_active": false, "kinetic_energy": "La 79%, O 20%"}, {"frequency_cm-1": 126, "symmetry": "B3u (∥ a)", "relative_intensity": 5, "raman_active": false, "kinetic_energy": "La 37%, O 35%, Nb 28%"}, {"frequency_cm-1": 132, "symmetry": "B2u (∥ b)", "relative_intensity": 20, "raman_active": false, "kinetic_energy": "O 63%, La 35%"}, {"frequency_cm-1": 132, "symmetry": "B3g", "relative_intensity": null, "raman_active": true, "kinetic_energy": "La 87%"}, {"frequency_cm-1": 133, "symmetry": "Ag", "relative_intensity": null, "raman_active": true, "kinetic_energy": "La 94%"}, {"frequency_cm-1": 133, "symmetry": "Au", "relative_intensity": null, "raman_active": false, "kinetic_energy": "La 79%, O 21%"}, {"frequency_cm-1": 138, "symmetry": "B2g", "relative_intensity": null, "raman_active": true, "kinetic_energy": "La 80%"}, {"frequency_cm-1": 138, "symmetry": "B3u (∥ a)", "relative_intensity": 2, "raman_active": false, "kinetic_energy": "Nb 42%, La 33%, O 25%"}, {"frequency_cm-1": 139, "symmetry": "Ag", "relative_intensity": null, "raman_active": true, "kinetic_energy": "O 54%, La 28%, Nb 18%"}, {"frequency_cm-1": 139, "symmetry": "B1u (∥ c)", "relative_intensity": 22, "raman_active": false, "kinetic_energy": "La 41%, O 31%, Nb 27%"}, {"frequency_cm-1": 151, "symmetry": "Au", "relative_intensity": null, "raman_active": false, "kinetic_energy": "La 74%, O 22%"}, {"frequency_cm-1": 151, "symmetry": "B1g", "relative_intensity": null, "raman_active": true, "kinetic_energy": "La 81%, O 17%"}, {"frequency_cm-1": 161, "symmetry": "B1g", "relative_intensity": null, "raman_active": true, "kinetic_energy": "La 67%, Nb 17%, O 16%"}, {"frequency_cm-1": 167, "symmetry": "B3u (∥ a)", "relative_intensity": 0, "raman_active": false, "kinetic_energy": "La 91%"}, {"frequency_cm-1": 170, "symmetry": "B2g", "relative_intensity": null, "raman_active": true, "kinetic_energy": "La 93%"}, {"frequency_cm-1": 174, "symmetry": "B1g", "relative_intensity": null, "raman_active": true, "kinetic_energy": "Nb 41%, O 38%, La 20%"}, {"frequency_cm-1": 178, "symmetry": "B2u (∥ b)", "relative_intensity": 32, "raman_active": false, "kinetic_energy": "O 55%, La 31%"}, {"frequency_cm-1": 183, "symmetry": "B3g", "relative_intensity": null, "raman_active": true, "kinetic_energy": "La 83%, O 17%"}, {"frequency_cm-1": 185, "symmetry": "B1u (∥ c)", "relative_intensity": 0, "raman_active": false, "kinetic_energy": "La 89%"}, {"frequency_cm-1": 187, "symmetry": "B3u (∥ a)", "relative_intensity": 0, "raman_active": false, "kinetic_energy": "La 80%"}, {"frequency_cm-1": 198, "symmetry": "Au", "relative_intensity": null, "raman_active": false, "kinetic_energy": "O 56%, Nb 38%"}, {"frequency_cm-1": 214, "symmetry": "B2g", "relative_intensity": null, "raman_active": true, "kinetic_energy": "La 59%, O 36%"}, {"frequency_cm-1": 217, "symmetry": "B3u (∥ a)", "relative_intensity": 100, "raman_active": false, "kinetic_energy": "O 62%, Nb 22%, La 17%"}, {"frequency_cm-1": 217, "symmetry": "B3g", "relative_intensity": null, "raman_active": true, "kinetic_energy": "O 69%, Nb 22%"}, {"frequency_cm-1": 220, "symmetry": "Ag", "relative_intensity": null, "raman_active": true, "kinetic_energy": "O 77%"}, {"frequency_cm-1": 221, "symmetry": "B2u (∥ b)", "relative_intensity": 0, "raman_active": false, "kinetic_energy": "La 70%, O 30%"}, {"frequency_cm-1": 224, "symmetry": "Au", "relative_intensity": null, "raman_active": false, "kinetic_energy": "O 90%"}, {"frequency_cm-1": 225, "symmetry": "B3g", "relative_intensity": null, "raman_active": true, "kinetic_energy": "O 77%, Nb 17%"}, {"frequency_cm-1": 229, "symmetry": "B1u (∥ c)", "relative_intensity": 1, "raman_active": false, "kinetic_energy": "O 79%"}, {"frequency_cm-1": 241, "symmetry": "Au", "relative_intensity": null, "raman_active": false, "kinetic_energy": "O 90%"}, {"frequency_cm-1": 243, "symmetry": "B2g", "relative_intensity": null, "raman_active": true, "kinetic_energy": "O 60%, La 31%"}, {"frequency_cm-1": 244, "symmetry": "B3u (∥ a)", "relative_intensity": 45, "raman_active": false, "kinetic_energy": "O 92%"}, {"frequency_cm-1": 244, "symmetry": "B3g", "relative_intensity": null, "raman_active": true, "kinetic_energy": "O 94%"}, {"frequency_cm-1": 250, "symmetry": "Ag", "relative_intensity": null, "raman_active": true, "kinetic_energy": "O 91%"}, {"frequency_cm-1": 254, "symmetry": "B2g", "relative_intensity": null, "raman_active": true, "kinetic_energy": "Nb 53%, O 39%"}, {"frequency_cm-1": 258, "symmetry": "B1u (∥ c)", "relative_intensity": 18, "raman_active": false, "kinetic_energy": "Nb 59%, O 33%"}, {"frequency_cm-1": 261, "symmetry": "B2u (∥ b)", "relative_intensity": 7, "raman_active": false, "kinetic_energy": "O 97%"}, {"frequency_cm-1": 268, "symmetry": "B1g", "relative_intensity": null, "raman_active": true, "kinetic_energy": "O 98%"}, {"frequency_cm-1": 268, "symmetry": "B2u (∥ b)", "relative_intensity": 87, "raman_active": false, "kinetic_energy": "O 77%, La 19%"}, {"frequency_cm-1": 273, "symmetry": "B2u (∥ b)", "relative_intensity": 0, "raman_active": false, "kinetic_energy": "O 98%"}, {"frequency_cm-1": 276, "symmetry": "B3u (∥ a)", "relative_intensity": 15, "raman_active": false, "kinetic_energy": "O 91%"}, {"frequency_cm-1": 276, "symmetry": "Ag", "relative_intensity": null, "raman_active": true, "kinetic_energy": "O 83%"}, {"frequency_cm-1": 278, "symmetry": "B3g", "relative_intensity": null, "raman_active": true, "kinetic_energy": "O 97%"}, {"frequency_cm-1": 282, "symmetry": "Au", "relative_intensity": null, "raman_active": false, "kinetic_energy": "O 75%, Nb 23%"}, {"frequency_cm-1": 282, "symmetry": "B1g", "relative_intensity": null, "raman_active": true, "kinetic_energy": "O 99%"}, {"frequency_cm-1": 286, "symmetry": "B1g", "relative_intensity": null, "raman_active": true, "kinetic_energy": "O 95%"}, {"frequency_cm-1": 295, "symmetry": "B3g", "relative_intensity": null, "raman_active": true, "kinetic_energy": "O 90%"}, {"frequency_cm-1": 297, "symmetry": "Au", "relative_intensity": null, "raman_active": false, "kinetic_energy": "O 89%"}, {"frequency_cm-1": 302, "symmetry": "B2u (∥ b)", "relative_intensity": 14, "raman_active": false, "kinetic_energy": "O 92%"}, {"frequency_cm-1": 305, "symmetry": "B1u (∥ c)", "relative_intensity": 5, "raman_active": false, "kinetic_energy": "O 96%"}, {"frequency_cm-1": 312, "symmetry": "B1g", "relative_intensity": null, "raman_active": true, "kinetic_energy": "O 88%"}, {"frequency_cm-1": 312, "symmetry": "B3u (∥ a)", "relative_intensity": 19, "raman_active": false, "kinetic_energy": "O 67%, Nb 28%"}, {"frequency_cm-1": 319, "symmetry": "B2u (∥ b)", "relative_intensity": 1, "raman_active": false, "kinetic_energy": "O 97%"}, {"frequency_cm-1": 320, "symmetry": "Ag", "relative_intensity": null, "raman_active": true, "kinetic_energy": "O 71%, Nb 21%"}, {"frequency_cm-1": 324, "symmetry": "B2g", "relative_intensity": null, "raman_active": true, "kinetic_energy": "O 95%"}, {"frequency_cm-1": 325, "symmetry": "B1g", "relative_intensity": null, "raman_active": true, "kinetic_energy": "O 99%"}, {"frequency_cm-1": 331, "symmetry": "B1u (∥ c)", "relative_intensity": 73, "raman_active": false, "kinetic_energy": "O 80%"}, {"frequency_cm-1": 332, "symmetry": "Au", "relative_intensity": null, "raman_active": false, "kinetic_energy": "O 96%"}, {"frequency_cm-1": 340, "symmetry": "B3g", "relative_intensity": null, "raman_active": true, "kinetic_energy": "O 74%, Nb 19%"}, {"frequency_cm-1": 341, "symmetry": "B2g", "relative_intensity": null, "raman_active": true, "kinetic_energy": "O 79%"}, {"frequency_cm-1": 345, "symmetry": "Ag", "relative_intensity": null, "raman_active": true, "kinetic_energy": "O 96%"}, {"frequency_cm-1": 346, "symmetry": "B1u (∥ c)", "relative_intensity": 41, "raman_active": false, "kinetic_energy": "O 89%"}, {"frequency_cm-1": 348, "symmetry": "B2u (∥ b)", "relative_intensity": 22, "raman_active": false, "kinetic_energy": "O 58%, Nb 33%"}, {"frequency_cm-1": 354, "symmetry": "Au", "relative_intensity": null, "raman_active": false, "kinetic_energy": "O 98%"}, {"frequency_cm-1": 358, "symmetry": "B1g", "relative_intensity": null, "raman_active": true, "kinetic_energy": "O 96%"}, {"frequency_cm-1": 361, "symmetry": "B2g", "relative_intensity": null, "raman_active": true, "kinetic_energy": "O 90%"}, {"frequency_cm-1": 371, "symmetry": "B2g", "relative_intensity": null, "raman_active": true, "kinetic_energy": "O 82%"}, {"frequency_cm-1": 375, "symmetry": "B3u (∥ a)", "relative_intensity": 1, "raman_active": false, "kinetic_energy": "O 98%"}, {"frequency_cm-1": 381, "symmetry": "Ag", "relative_intensity": null, "raman_active": true, "kinetic_energy": "O 94%"}, {"frequency_cm-1": 384, "symmetry": "B2g", "relative_intensity": null, "raman_active": true, "kinetic_energy": "O 85%"}, {"frequency_cm-1": 385, "symmetry": "B1u (∥ c)", "relative_intensity": 2, "raman_active": false, "kinetic_energy": "O 94%"}, {"frequency_cm-1": 391, "symmetry": "B3g", "relative_intensity": null, "raman_active": true, "kinetic_energy": "O 99%"}, {"frequency_cm-1": 401, "symmetry": "B3u (∥ a)", "relative_intensity": 1, "raman_active": false, "kinetic_energy": "O 98%"}, {"frequency_cm-1": 405, "symmetry": "B1u (∥ c)", "relative_intensity": 0, "raman_active": false, "kinetic_energy": "O 72%, Nb 25%"}, {"frequency_cm-1": 414, "symmetry": "B2u (∥ b)", "relative_intensity": 6, "raman_active": false, "kinetic_energy": "O 99%"}, {"frequency_cm-1": 417, "symmetry": "B1g", "relative_intensity": null, "raman_active": true, "kinetic_energy": "O 95%"}, {"frequency_cm-1": 419, "symmetry": "Ag", "relative_intensity": null, "raman_active": true, "kinetic_energy": "O 99%"}, {"frequency_cm-1": 420, "symmetry": "B1u (∥ c)", "relative_intensity": 13, "raman_active": false, "kinetic_energy": "O 89%"}, {"frequency_cm-1": 420, "symmetry": "Au", "relative_intensity": null, "raman_active": false, "kinetic_energy": "O 100%", "motion": "stretches Nb–O"}, {"frequency_cm-1": 423, "symmetry": "B3g", "relative_intensity": null, "raman_active": true, "kinetic_energy": "O 99%"}, {"frequency_cm-1": 430, "symmetry": "B3u (∥ a)", "relative_intensity": 13, "raman_active": false, "kinetic_energy": "O 92%", "motion": "stretches Nb–O"}, {"frequency_cm-1": 447, "symmetry": "B2g", "relative_intensity": null, "raman_active": true, "kinetic_energy": "O 81%, Nb 16%"}, {"frequency_cm-1": 459, "symmetry": "Au", "relative_intensity": null, "raman_active": false, "kinetic_energy": "O 94%"}, {"frequency_cm-1": 467, "symmetry": "B2g", "relative_intensity": null, "raman_active": true, "kinetic_energy": "O 99%"}, {"frequency_cm-1": 470, "symmetry": "B1u (∥ c)", "relative_intensity": 0, "raman_active": false, "kinetic_energy": "O 97%"}, {"frequency_cm-1": 476, "symmetry": "Ag", "relative_intensity": null, "raman_active": true, "kinetic_energy": "O 91%", "motion": "stretches Nb–O"}, {"frequency_cm-1": 489, "symmetry": "B3g", "relative_intensity": null, "raman_active": true, "kinetic_energy": "O 90%", "motion": "stretches Nb–O"}, {"frequency_cm-1": 491, "symmetry": "B1g", "relative_intensity": null, "raman_active": true, "kinetic_energy": "O 98%", "motion": "stretches Nb–O"}, {"frequency_cm-1": 495, "symmetry": "B2u (∥ b)", "relative_intensity": 2, "raman_active": false, "kinetic_energy": "O 94%"}, {"frequency_cm-1": 499, "symmetry": "B1u (∥ c)", "relative_intensity": 10, "raman_active": false, "kinetic_energy": "O 97%"}, {"frequency_cm-1": 505, "symmetry": "B3u (∥ a)", "relative_intensity": 1, "raman_active": false, "kinetic_energy": "O 100%"}, {"frequency_cm-1": 507, "symmetry": "Ag", "relative_intensity": null, "raman_active": true, "kinetic_energy": "O 99%"}, {"frequency_cm-1": 520, "symmetry": "B3u (∥ a)", "relative_intensity": 0, "raman_active": false, "kinetic_energy": "O 92%"}, {"frequency_cm-1": 543, "symmetry": "B2u (∥ b)", "relative_intensity": 46, "raman_active": false, "kinetic_energy": "O 94%", "motion": "stretches Nb–O"}, {"frequency_cm-1": 555, "symmetry": "Au", "relative_intensity": null, "raman_active": false, "kinetic_energy": "O 95%", "motion": "stretches Nb–O"}, {"frequency_cm-1": 568, "symmetry": "Ag", "relative_intensity": null, "raman_active": true, "kinetic_energy": "O 99%", "motion": "stretches Nb–O"}, {"frequency_cm-1": 570, "symmetry": "B3u (∥ a)", "relative_intensity": 35, "raman_active": false, "kinetic_energy": "O 99%", "motion": "stretches Nb–O"}, {"frequency_cm-1": 574, "symmetry": "B2g", "relative_intensity": null, "raman_active": true, "kinetic_energy": "O 92%", "motion": "stretches Nb–O"}, {"frequency_cm-1": 592, "symmetry": "B1u (∥ c)", "relative_intensity": 8, "raman_active": false, "kinetic_energy": "O 89%", "motion": "stretches Nb–O"}, {"frequency_cm-1": 620, "symmetry": "B3g", "relative_intensity": null, "raman_active": true, "kinetic_energy": "O 95%", "motion": "stretches Nb–O"}, {"frequency_cm-1": 621, "symmetry": "B2g", "relative_intensity": null, "raman_active": true, "kinetic_energy": "O 91%", "motion": "stretches Nb–O"}, {"frequency_cm-1": 674, "symmetry": "B1g", "relative_intensity": null, "raman_active": true, "kinetic_energy": "O 83%", "motion": "stretches Nb–O"}, {"frequency_cm-1": 707, "symmetry": "Ag", "relative_intensity": null, "raman_active": true, "kinetic_energy": "O 99%", "motion": "stretches Nb–O"}, {"frequency_cm-1": 714, "symmetry": "B3u (∥ a)", "relative_intensity": 0, "raman_active": false, "kinetic_energy": "O 98%", "motion": "stretches Nb–O"}, {"frequency_cm-1": 817, "symmetry": "B1u (∥ c)", "relative_intensity": 2, "raman_active": false, "kinetic_energy": "O 99%", "motion": "stretches Nb–O"}, {"frequency_cm-1": 821, "symmetry": "B2g", "relative_intensity": null, "raman_active": true, "kinetic_energy": "O 99%", "motion": "stretches Nb–O"}]}, "structure": {"cell": {"a": 7.763, "b": 11.172, "c": 7.681}, "sites": [["La", "4c", 0.0077, 0.25, 0.2191], ["La", "8d", 0.2491, 0.524, 0.0488], ["Nb", "4c", 0.506, 0.25, 0.752], ["O", "4c", 0.246, 0.25, 0.6804], ["O", "8d", 0.0332, 0.1291, 0.9472], ["O", "8d", 0.0399, 0.6189, 0.4108], ["O", "8d", 0.2534, 0.1187, 0.2745]], "relaxed_in": "r²SCAN", "starting_structure": "a measured one from the Crystallography Open Database"}, "ground_state": {"method": "r²SCAN", "program": "dft", "energy_above_hull_meV_per_atom": 0, "magnetic_order": "none"}, "notes_on_the_results": {"notes": ["The second strongest line, at 268 cm⁻¹, is 87% as strong as the strongest, so a small error could make them change places.", "The Born charges, as means over directions and each element's atoms, are 4.22 for La, 6.84 for Nb and −2.79 for O."]}, "run_times": {"this_property": ["r²SCAN DFPT Γ-point phonons, permittivity and Born charges with their ground state (44 atoms, 18 k-points, 18-point k-mesh for the density and further k-points of its own for the field's response): 5.2 min on 16 vCPUs (AMD EPYC)."]}}